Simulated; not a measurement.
{"step": "TiCpCl3* → TiCl3* + (Cp)*", "abbreviations": {"Cp": "cyclopentadienyl, C5H5"}, "face": "C54-TiSi₂(131)", "about": "Part of a network of reactions for the thermal atomic layer deposition of TiSi2 on itself. The slab was cut from the crystal at rev-vdW-DF2's lattice (a = 4.805, b = 8.267, c = 8.541 Å), and is 7.5 Å thick, with its lowest 50% of atoms held and Si and Ti outermost. In rev-vdW-DF2 its surface energy is 10% above that of the lowest face that was tried, (111), at chemical potentials midway between those of the film's equilibria with its two neighbouring solids. In rev-vdW-DF2's tests of this slab with Cl, CO and an adatom, a finer k-mesh than the energies' moved an energy of adsorption by up to 0.01 eV (0.8%), a wider cell (where the site was the same) by 0.008 eV (0.5%), and more held layers by 0.01 eV (0.7%), where the percentages are of those energies' mean size. By rev-vdW-DF2's static energies this ending would take up more Si even at the film's Si-poor limit, so a lone fragment here binds to a face that would probably be partly covered. The film is taken to be this form of the crystal, though it may grow in another, or be amorphous.", "method": "Plane-wave PAW DFT in our DFT code. rev-vdW-DF2 made the structures and vibrations, from starts that learned potentials proposed, and r²SCAN+rVV10, optB88-vdW and RPBE are single points on those structures. optB88-vdW is close kin to rev-vdW-DF2, so their agreement shows little, and RPBE has no dispersion, so it binds large fragments too weakly. A star marks what is adsorbed. Each fragment is alone in its cell on a clean face, where a film that grows is crowded and rough. Energies are electronic, with no zero-point energy unless they say so. The slab is Ti24Si48, with its lowest 36 atoms held, in a cell of 1.11 nm² by 25 Å, with a dipole correction. Its k-mesh is 2×2 shifted for structures and 3×3 shifted for energies, which are extrapolated from a Gaussian smearing of 0.2 eV. Each energy had a search for lower electronic states. rev-vdW-DF2's also tested for a magnet, and the other methods have spin only where it found one. Wavenumbers are with the slab held still, so by the reduced mass the stretch of a bond to one of its atoms is too low, by up to about half where that atom is much the lighter. Reactants and products are each at their lowest found, and apart, from runs that aren't among those timed here. For a metal complex that any cycle doses, a whole silane, H2, O2, O3 and N2O, that is only among the forms in which it lands from the gas. Free molecules and solids were relaxed in rev-vdW-DF2 too, in cells and meshes of their own, and each method has one cutoff for them and the slab. Atoms count as bonded within 1.22 times the sum of their covalent radii plus 0.1 Å, and hollows of different stacking aren't told apart.", "search": "The learned potential PET-MAD began 64 scans, and refined the lowest, which it also tried at 24 other places. Another learned potential climbed from 32 copies of the lowest tops. DFT tried 1 of the lowest paths, and a lower one may exist. Moves between sites and conformers are taken to be faster than the step. One calculator jumped between all these structures, which is the likely cause of any warning on its trajectory's energy.", "known_errors": ["Against 15 barriers of small molecules on Ru, Rh, Ir and NiAl, derived from measurements (three are those of functionals that match molecular beams, one of them RPBE), the mean absolute error was 0.41 eV (46% of the mean size) in rev-vdW-DF2, 0.50 (55%) in r²SCAN+rVV10, 0.35 (39%) in optB88-vdW and 0.16 (18%) in RPBE. On average rev-vdW-DF2 put the 7 from the gas 0.56 eV (77%) too low, the 5 splittings on the surface 0.29 eV (31%) too low and the 3 recombinations 0.28 eV (22%) too high. In rev-vdW-DF2, 29 differences between them of over 0.2 eV (0.87 on average) were 58% off, and 86% had the right sign. So rev-vdW-DF2 missed our pass mark (0.2 eV and 25%, with differences under 50% off and 85% right in sign). RPBE met it. Trends between faces are barely tested. No measured case had a halogen, a precursor or a large ligand, or was on Mo or a silicide.", "In all 26 whole reactions that were checked against tabulated enthalpies (of metal halides, carbonyls and RuO₄), all four methods put the way from the gaseous precursor to the film too far uphill, by a mean 1.6 to 1.9 eV a molecule (47% to 57% of the mean size). Their spread doesn't show this error, and how it's shared among the steps is unknown.", "A random 162 steps were searched again on PET-MAD alone, about three times as hard and from another seed. In rev-vdW-DF2 its top was over 0.1 eV lower (about 14% of a typical barrier) in 24, and that much higher in 11. Only 10 of the lower ones were converged saddles that lead to the products, and those were at most 0.5 eV lower.", "As a test of the program alone, VASP made r²SCAN+rVV10 single points on the same structures for 1099 steps of smaller fragments without spin. Its barriers differed from our DFT code's by a mean 0.004 eV (0.6% of their mean size), and by at most 0.03."], "outcome": "The top is a saddle that was converged on DFT's forces, with a negative curvature along its mode. DFT relaxations from its two sides gave the structures before and after it. Those could stop at 0.05 eV/Å, so either may be a shelf and no true minimum. It's the highest point of a path of several stages, not all of which DFT followed.", "top_above_the_reactants_eV": {"rev-vdW-DF2": 1.11, "r²SCAN+rVV10": 1.2, "optB88-vdW": 1.12, "RPBE": 1.23, "range": "0.12 eV, 10% of their mean size (0.09 eV without RPBE)"}, "top_above_the_free_molecule_eV": {"rev-vdW-DF2": -1.72, "r²SCAN+rVV10": -1.71, "optB88-vdW": -1.74, "RPBE": 0.29, "range": "2.03 eV, 149% of their mean size (0.03 eV without RPBE)", "signs": "differ, but only by RPBE's"}, "reaction_energy_eV": {"rev-vdW-DF2": -1.58, "r²SCAN+rVV10": -1.63, "optB88-vdW": -1.57, "RPBE": -1.74, "range": "0.17 eV, 10% of their mean size (0.06 eV without RPBE)", "signs": "agree"}, "rates": {"about": "By transition-state theory, at kT/h over the highest in free energy of the top and the two sides, with no tunnelling, diffusion or count of equivalent paths. Where two fragments meet, a constant is per site, and is to be multiplied by both coverages. The adsorbate's atoms vibrate harmonically on a rigid slab, with imaginary modes and those under 50 cm⁻¹ raised to that, which understates the entropy of what is loosely bound.", "°C": [200, 300, 400], "forward": {"rev-vdW-DF2_zero_point_change_to_the_top_eV": -0.09, "rev-vdW-DF2_prefactor_over_the_top_at_300_°C_per_s": "6.6e+12", "log10_rate_constant_per_s": {"rev-vdW-DF2": [1.9, 3.9, 5.3], "r²SCAN+rVV10": [0.9, 3.1, 4.6], "optB88-vdW": [1.8, 3.7, 5.1], "RPBE": [0.6, 2.8, 4.4], "range": [1.3, 1.1, 0.9], "range_without_RPBE": [1.0, 0.8, 0.7]}}, "backward": {"rev-vdW-DF2_zero_point_change_to_the_top_eV": -0.07, "rev-vdW-DF2_prefactor_over_the_top_at_300_°C_per_s": "4.7e+12", "log10_rate_constant_per_s": {"rev-vdW-DF2": [-15.2, -10.3, -6.8], "r²SCAN+rVV10": [-16.7, -11.5, -7.9], "optB88-vdW": [-15.3, -10.3, -6.9], "RPBE": [-18.2, -12.7, -8.9], "range": [3.0, 2.4, 2.1], "range_without_RPBE": [1.5, 1.2, 1.1]}}, "from_the_gas": {"about": "Of an ideal gas that is trapped at every collision, and then either leaves or takes this step, on 15 sites a nm².", "collisions_per_site_and_s_at_10_Pa": [5500.0, 5000.0, 4600.0], "log10_chance_per_collision": {"rev-vdW-DF2": [0.0, 0.0, 0.0], "r²SCAN+rVV10": [0.0, 0.0, 0.0], "optB88-vdW": [0.0, 0.0, 0.0], "RPBE": [-8.2, -7.6, -7.2], "range": [8.2, 7.6, 7.2], "range_without_RPBE": [0.0, 0.0, 0.0]}}}, "in_rev-vdW-DF2": {"apart": {"TiCpCl3*": "Ti to 2 Si and 2 Ti; Cl to 1 Ti (×3)", "TiCl3*": "Ti to 3 Si and 2 Ti; Cl to 1 Ti (×2)", "(Cp)*": "C to 1 Ti (×5)"}, "along_the_path": {"before": {"eV_against_the_top_on_the_structures_mesh": -0.55, "parting_Ti1–C6_Å": 2.4, "bonded": "Ti to 2 Si and 3 Ti; C to 1 Ti; Cl to 1 Ti (×3)"}, "top": {"eV_against_the_top_on_the_structures_mesh": 0.0, "parting_Ti1–C6_Å": 3.6, "bonded": "Ti to 2 Si and 3 Ti; C to 1 Ti; Cl to 1 Ti (×3)"}, "after": {"eV_against_the_top_on_the_structures_mesh": -2.63, "parting_Ti1–C6_Å": 6.26, "bonded": "Ti to 2 Si and 3 Ti; C to 1 Ti (×5); Cl to 1 Ti (×3)"}}, "at_the_top": {"bonds_to_the_slab_Å": {"Ti1–Si(s)": [2.48, 2.52], "Ti1–Ti(s)": [2.98, 3.1, 3.12], "C10–Ti(s)": [2.5], "Cl12–Ti(s)": [2.66], "Cl13–Ti(s)": [2.39], "Cl14–Ti(s)": [2.44]}, "own_bonds_Å": {"C2–C4": 1.39, "C4–C6": 1.42, "C6–C8": 1.4, "C2–C10": 1.46, "C8–C10": 1.46, "Ti1–Cl12": 2.33, "Ti1–Cl13": 2.43, "Ti1–Cl14": 2.36}, "bader_charge_e": -0.95, "bader_charges_e": {"Ti1": 1.42, "C2": -0.07, "C4": -0.03, "C6": -0.06, "C8": -0.11, "C10": -0.29, "Cl12": -0.64, "Cl13": -0.64, "Cl14": -0.65}, "work_function_eV": {"clean": 4.38, "with_it": 4.58}, "d_band_centre_of_the_bonded_atoms_when_clean_eV": 1.09, "largest_move_of_a_slab_atom_Å": 0.35, "wavenumbers_cm-1": "46i 49 71 79 88 97 112 117 125 143 146 196 199 206 217 280 300 359 566 568 698 717 743 801 807 828 886 973 991 1043 1060 1102 1205 1274 1336 1394 1452 2937 3097 3101 3119 3140", "structure_Å": "Ti1 0.00 0.00 1.63; C2 -2.93 -3.88 2.59; H3 -4.01 -4.03 2.59; C4 -2.23 -2.98 3.37; H5 -2.67 -2.24 4.03; C6 -0.84 -3.16 3.14; H7 -0.03 -2.62 3.63; C8 -0.67 -4.20 2.21; H9 0.28 -4.69 2.00; C10 -1.98 -4.70 1.84; H11 -2.15 -5.79 1.84; Cl12 2.10 -0.85 2.14; Cl13 0.72 2.21 2.35; Cl14 -2.25 0.06 2.35; Si(s) -0.48 0.57 -0.74; Ti(s) 2.01 -0.53 -0.50; Ti(s) -2.58 -0.71 0.05; Ti(s) 1.07 2.44 0.00; Si(s) -0.17 -1.87 -0.06; Ti(s) -1.65 -3.85 -0.48"}}, "doubts": ["Some of these results are doubtful; see the notes after them."], "notes_on_the_results": {"doubts": ["On PET-MAD the molecule broke as it landed in 17 of 112 tries, so it probably also has a faster way to split than this one."]}, "run_times": ["a search for a fragment's poses with the learned potential PET-MAD (86 atoms): 1,494 s on 16 vCPUs (AMD EPYC).", "a search for a step's saddles with the learned potential PET-MAD (86 atoms): 5,172 s on 16 vCPUs (AMD EPYC).", "rev-vdW-DF2 search for a saddle and its ends in our DFT code, with the learned potential PET-MAD choosing the steps (86 atoms): 743 s on 16 vCPUs (Intel Xeon).", "rev-vdW-DF2 relaxation of a slab in our DFT code (72 atoms): 31 s on 16 vCPUs (AMD EPYC).", "rev-vdW-DF2 single point on a slab in our DFT code, with a search for lower electronic states, 3 runs (72 to 86 atoms): 14 to 344 s each on 16 vCPUs (AMD EPYC).", "r²SCAN+rVV10 single point on a slab in our DFT code, with a search for lower electronic states, 2 runs (72 to 86 atoms): 94 to 104 s each on 16 vCPUs (AMD EPYC, Intel Xeon).", "optB88-vdW single point on a slab in our DFT code, with a search for lower electronic states, 2 runs (72 to 86 atoms): 31 to 46 s each on 16 vCPUs (AMD EPYC).", "RPBE single point on a slab in our DFT code, with a search for lower electronic states, 2 runs (72 to 86 atoms): 40 to 42 s each on 16 vCPUs (AMD EPYC, Intel Xeon).", "searches for saddles and their ends with a learned potential, and not DFT (86 atoms): 34 s on one shared H100.", "rev-vdW-DF2 force constants of an adsorbate by finite differences in our DFT code, 3 runs (86 atoms): 331 to 461 s each on 16 vCPUs (AMD EPYC, Intel Xeon)."]}